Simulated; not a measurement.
{"formula": "Hf2FeB2", "space_group": "P4/mbm", "property": "magnetic ground state among collinear orders", "method": {"name": "r²SCAN", "program": "dft", "known_error": "On metals of V to Ni other than oxides and halides in our tests, it told rightly whether a magnet has a net moment or is an antiferromagnet in 82 of 96, made strong magnets' net moments 14% too large on average, and gave moments to 13 of 22 that have no magnetic order. Its competing phases and elements may have used any of our builds. Put on one zero, their energies agreed within 0.13 meV per atom in nine of ten, but about one magnetic run in fifty ended in another state."}, "notes": ["The moments are spins alone, and a site's is that within a sphere whose radius is about 0.4 of its atom's shortest bond.", "The values with spin–orbit coupling rest on a further run, with no atom moved and the spins started along c. All the others leave it out.", "r²SCAN puts the magnetic metals Cr, Fe and Co too low in energy beside many of their compounds, so one that has been made can seem unstable, most of all where that element is among its competing phases.", "Plain r²SCAN's moments in the antiferromagnetic metals that we tested were about right where the measured ones are large, but 1 to 2 μB too high where those are about 2 μB or less. Plain r²SCAN also gives moments, small or large, to many metals that have no magnetic order."], "caution": "Some of these results are doubtful; see the notes after them.", "values": {"magnetic_order": "antiferromagnetic", "kind_of_order_is_decided_in_this_method": true, "net_moment_μB_per_formula_unit": 0.0, "site_moments_μB": {"Hf": [0.05, -0.05, 0.0], "Fe": [1.01, -1.01]}, "with_spin_orbit": {"sizes_of_spin_moments_μB": {"Fe": 1.0}}, "without_it_on_the_same_k_points": {"sizes_of_spin_moments_μB": {"Fe": 1.0}}, "list_of_orders": [{"order": "the ground state's order (spins opposed in none of the Fe–Fe pairs at 3.39 Å, half at 4.24 Å and all at 6.00 Å)", "energy_meV_per_magnetic_atom": -21}, {"order": "spins opposed in none of the Fe–Fe pairs at 3.39 Å, all at 4.24 Å and none at 6.00 Å", "energy_meV_per_magnetic_atom": -15.7}, {"order": "spins opposed in none of the Fe–Fe pairs at 3.39 Å, half at 4.24 Å and half at 6.00 Å", "energy_meV_per_magnetic_atom": -14.4}, {"order": "parallel spins (0.8 μB on Fe)", "energy_meV_per_magnetic_atom": 0}, {"order": "spins opposed in all of the Fe–Fe pairs at 3.39 Å, all at 4.24 Å and none at 6.00 Å (0.6 μB on Fe)", "energy_meV_per_magnetic_atom": 55}]}, "structure": {"cell": {"a": 6, "c": 3.39}, "sites": [["Hf", "4g", 0.1825, 0.6825, 0], ["Fe", "2b", 0, 0, 0.5], ["B", "4h", 0.3924, 0.8924, 0.5]], "relaxed_in": "r²SCAN", "starting_structure": "a calculated one from the Alexandria database"}, "ground_state": {"method": "r²SCAN", "program": "dft", "energy_above_hull_meV_per_atom": 70}, "notes_on_the_results": {"notes": ["By their coarse meshes of k-points, the list's energies can be several meV off.", "Spins are parallel out to 3.39 Å, and opposed in half of the Fe–Fe pairs at 4.24 Å and in half at 5.43 Å. The spins form alternating (110) layers, 4.2 Å apart.", "This is the lowest state found from 16 collinear starts. The list's distances and energies, per Fe, are from rougher runs with fewer k-points, on the structure relaxed from parallel spins. With the full k-points, and relaxed only where that promised a gain, this state lies 21 meV per Fe below parallel spins. Relaxing this order promised next to no gain, so its structure is the one to which the parallel start relaxed. The list leaves out further states, from +46 up."]}}